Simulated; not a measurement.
{"film": "amorphous In–Ga oxide (In:Ga = 2:1)", "defect": "one added H", "method": "Plane-wave PAW DFT in VASP 6.6.1, with the potentials In_d, Ga_d_GW, Zn, O and H, at 450 eV, in a periodic amorphous cell of about 72 metal atoms, made self-consistent at the one k-point (¼, ¼, ¼). Each run begins with a rough one in PBEsol, which in a charged cell gives a BRMIX warning, as it starts from neutral atoms. Every run is a single point at a structure that r²SCAN relaxed in our DFT code, in a cell that a learned potential had quenched. A defect's structure is a minimum from a search about one site. It needn't be the lowest there, nor its charge the stable one. The cell has one defect for about 100 O, and a uniform background cancels any charge. Its O are matched to the perfect film's by the least movement, which also names any vacant site, and a distance from the defect is from the nearest of that site and its H. r²SCAN and LAK are meta-GGAs, and HSE06 is a screened hybrid. A shift is a core electron's binding energy, as XPS sees it, less its element's mean in the perfect cell. An initial-state shift has no hole, and is that of the depth of r²SCAN's 1s level, for the metals too. A shift with the hole comes from the cost in total energy of taking an electron from one atom's O 1s, In 3d, Ga 2p or Zn 2p shell and out of the cell, while the valence electrons relax, without spin, and the atoms and the other core electrons are held. That cost less the 1s level's depth is set against its mean over eight O, or two atoms of that metal, drawn at random from the perfect cell, and the difference is added to the initial-state shift. A defect's cell is aligned with the perfect one on the levels of the half of the atoms that lie furthest from the defect. The atoms described are any hydroxyl's O, the nearest metal to any H on metal and, where electrons are trapped, the nearby metal or pair of metals whose spheres gain most s electrons in r²SCAN. Beside an H, those must also match the metals that hold the electrons in our DFT code. If that leaves no O or no metal, the most changed one is added, which is that within 4 Å whose 1s level the defect moves most, up or down. In, Ga and Zn count as bonded to O within 2.65, 2.35 and 2.5 Å, and to H within 2.45, 2.2 and 2.25, and H to O within 1.3.", "film's_making": "The film is modelled by 8 cubic, periodic and stoichiometric cells of 180 atoms, with no surface and no hydrogen of their own. A learned potential cooled each from a melt, at 10 K/ps from 1,900 to 700 K, at no pressure. r²SCAN relaxed the cells to zero pressure, though a cube keeps a shear stress of about 1 GPa, and aged them: it put a vacancy (neutral, and +2) or a proton at each O, or a hydride beside each metal atom, relaxed, undid that and relaxed again, and kept any form that was over 0.04 eV lower with no O–O or metal–metal bond. A wider search can still find lower ones. A sputtered or ALD film isn't made so, and its structure may differ.", "known_errors": "An initial-state shift can have the wrong sign beside a defect: in our first 450 or so defects, r²SCAN's hole added 0.4 to 1.0 eV at a hydroxyl, and took 0.3 to 1.0 eV from a metal with trapped electrons, 0.2 ± 0.1 from a hydride's metal and 0.1 ± 0.2 from an O beside a vacancy. Beside a charged defect that was alone, with no free carriers, the shifts would be roughly 0.2 eV higher for each positive charge and lower for each negative one, which can be 100% of them, and that isn't added. The few drawn atoms leave the zero of the shifts with a hole unsure by about 0.04 eV, or 8% of a shift of 0.5 eV. In five defects' cells, a cutoff of 600 eV or four k-points moved r²SCAN's shifts by at most 0.01 eV, or 2% of their mean size. Between gases, such shifts were within about 5% of those of PySCF with all electrons, though each metal had only two or three gases. No larger cell was tried, and no second code has repeated a film.", "lab_check": "Against hydroxyls' measured O 1s shifts in eight crystalline hydroxides and oxyhydroxides, r²SCAN's were 14% (0.16 eV) off on average, mostly too small, which passes our bar of 25%. LAK's and HSE06's were 12% off. In amorphous InGaZnO₄, ZnGa₂O₄ and ZnAl₂O₄, seven separations of O 1s from a metal's line, less the same in that metal's own oxide, were 92% (0.23 eV) off in r²SCAN, which misses that bar, though the sources themselves scatter by 0.1 to 0.3 eV. The shifts of metal–metal bonds in GaSe and InSe had the right sign and were 33% too small, but are too few for a test. No shift at a vacancy or a hydride was checked.", "series": "XPS shifts: added H atoms in amorphous In–Ga oxide (In:Ga = 2:1)", "cell": {"name": "cell 5, site 123", "atoms_with_no_defect": "In48 Ga24 O108", "side_Å": 13.2, "film's_density_g/cm³": 6.44}, "charge": "−1", "hydrogen_is": "a hydroxyl", "atoms_within_4_Å_of_the_defect_or_described_below,_by_their_numbers_in_this_cell,_xyz_in_Å": "H 180: 0.00 0.00 0.00; O 151: -0.80 -0.36 -0.41; O 175: 1.00 1.49 -1.25; O 163: 1.34 1.10 1.67; In 11: -0.64 0.70 -2.45; In 3: -1.23 -2.28 0.45; O 119: 0.51 -1.92 1.82; O 167: 2.04 -1.28 -1.33; Ga 70: 1.83 -0.63 2.02; O 123: -1.55 2.17 -1.03; Ga 67: 2.48 0.48 -1.43; In 44: -2.66 1.14 0.50; In 16: 0.10 3.03 -0.07; O 178: -2.55 -0.79 1.46; O 83: -1.34 2.50 1.67; O 145: -1.68 -1.09 -2.87; In 21: -0.14 1.65 3.17; O 140: -0.39 -3.42 -1.17; O 91: 3.38 -1.22 1.17; In 19: 1.04 -2.51 -2.69; O 95: -0.68 -0.22 3.93; In 37: -2.08 -4.80 1.99", "about_this_form": ["In r²SCAN this form's highest filled level lies over the conduction edge or within 0.3 eV of it, so in a larger cell the band may take its electrons.", "Its H is bonded as at charge +1, and metals nearby trap the two further electrons. Except in Ga-rich films with no In, such forms nearly always lie over their site's form at +1 in HSE06, even with the Fermi level at the conduction edge.", "The film doesn't go back once this defect is undone, so its changes include a lasting rearrangement."], "atoms": [{"line": "O 1s of atom 151", "is": "a hydroxyl's O", "neighbours_(and_how_many_O_each_metal_has)": "In at 2.15 Å (5 O), In at 2.30 Å (7 O), In at 2.56 Å (7 O); H at 0.967 Å", "from_the_defect_Å": 0.97, "in_the_perfect_film": "Ga at 1.82 Å (4 O), Ga at 1.94 Å (5 O), In at 2.16 Å (6 O)", "moved_from_there_Å": 2.49, "initial-state_shift_in_r²SCAN_eV": -0.04, "of_which_the_change_from_the_perfect_film_eV": 0.47, "shift_with_the_hole_eV": {"r²SCAN": 0.65, "LAK": 0.77, "HSE06": 0.61}}, {"line": "In 3d of atom 37", "is": "a metal with a share of the trapped electrons", "neighbours": "O at 2.17, 2.23, 2.23 and 2.28 Å; nearest metal In at 3.07 Å", "from_the_defect_Å": 5.59, "in_the_perfect_film": "O at 2.10, 2.13, 2.15, 2.15, 2.18 and 2.42 Å; nearest metal Ga at 3.19 Å", "moved_from_there_Å": 0.78, "s_electrons_gained_in_r²SCAN": 0.16, "initial-state_shift_in_r²SCAN_eV": 0.2, "of_which_the_change_from_the_perfect_film_eV": 0.63, "shift_with_the_hole_eV": {"r²SCAN": -0.58, "LAK": -0.6, "HSE06": -0.66}}, {"line": "In 3d of atom 3", "is": "a metal with a share of the trapped electrons", "neighbours": "O at 2.15, 2.15, 2.23, 2.25 and 2.33 Å; nearest metal In at 3.07 Å", "from_the_defect_Å": 2.63, "in_the_perfect_film": "O at 2.13, 2.15, 2.16, 2.18, 2.22 and 2.24 Å; nearest metal Ga at 2.96 Å", "moved_from_there_Å": 0.41, "s_electrons_gained_in_r²SCAN": 0.06, "initial-state_shift_in_r²SCAN_eV": 0.07, "of_which_the_change_from_the_perfect_film_eV": 0.55, "shift_with_the_hole_eV": {"r²SCAN": -0.54, "LAK": -0.59, "HSE06": -0.61}}], "other_atoms_within_4_Å": {"columns": "the atom (and its neighbours), its distance from the defect in Å, its initial-state shift in r²SCAN, and the change in that from the perfect film, in eV", "rows": ["O 175 (In2Ga, was In3Ga) 2.19 -0.46 -0.12", "O 163 (In2Ga) 2.40 0.05 0.00", "In 11 (7 O, was 6 O) 2.63 -0.53 -0.07", "O 119 (InGa2, was In2Ga) 2.70 -0.10 0.62", "O 167 (In2Ga) 2.75 -0.14 0.04", "Ga 70 (4 O) 2.80 0.00 0.11", "O 123 (In4) 2.86 -0.43 0.02", "Ga 67 (4 O) 2.90 -0.08 0.06", "In 44 (7 O, was 6 O) 2.94 -0.07 0.25", "In 16 (6 O) 3.03 -0.41 -0.26", "O 178 (In4) 3.05 0.09 -0.07", "O 83 (In3Ga) 3.29 0.10 -0.08", "O 145 (InGa2, was In2Ga) 3.50 -0.89 -0.51", "In 21 (5 O) 3.58 -0.16 -0.08", "O 140 (In4) 3.64 -0.23 -0.03", "O 91 (In2Ga) 3.78 0.13 0.00", "In 19 (6 O) 3.82 -0.13 -0.18", "O 95 (In2Ga, was In3Ga) 4.00 -0.20 -0.10"]}, "initial-state_shifts_in_r²SCAN_of_the_cell's_107_O_other_than_a_hydroxyl's": {"mean_change_from_the_perfect_film_of_the_11_within_4_Å_eV": -0.02, "greatest_eV": {"here": 1.24, "at_the_same_sites_in_the_perfect_film": 0.94}, "number_over_+0.8_eV": {"here": 4, "at_the_same_sites_in_the_perfect_film": 5}}, "rough_addition_to_the_shifts_beside_the_defect_if_it_were_alone,_with_no_background_or_free_carriers,_as_a_point_charge_in_the_film's_calculated_static_permittivity_eV": -0.18, "mean_seconds_for_one_hole_on_16_vCPUs,_with_the_last_two_starting_from_r²SCAN's_orbitals": {"the start in PBEsol": 370, "r²SCAN": 710, "LAK": 886, "HSE06": 3058}, "run_times": ["r²SCAN ground state, with core levels and field gradients, in VASP, 2 runs (180 to 181 atoms): 672 to 870 s each on 16 vCPUs (AMD EPYC).", "single points with a core hole in r²SCAN, then LAK, then HSE06, in VASP, 3 runs (181 atoms): 3,204 to 6,748 s each on 16 vCPUs (AMD EPYC, Intel Xeon).", "LAK ground state, with core levels and field gradients, in VASP (181 atoms): 638 s on 16 vCPUs (AMD EPYC).", "HSE06 ground state, with core levels and field gradients, in VASP (181 atoms): 3,120 s on 16 vCPUs (AMD EPYC)."]}